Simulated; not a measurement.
{"what": "Modifying a surface, as before an etch: added H, on bare Al(111)", "coverage": "4 H atoms in the cell, which is 4.8 per nm², or 1/3 for each (1×1) cell of the unreconstructed face", "series": "The coverage changes, through 1, 3, 4, 6, 9, 12, 18 and 24 in the cell.", "method": "Plane-wave PAW DFT in our DFT code, with a smooth cutoff centred on 570 eV, a shifted 4×4 mesh, a dipole correction, and Gaussian smearing of 0.2 eV, extrapolated to zero. Slabs and gases were relaxed in r²SCAN+rVV10. RPBE and rev-vdW-DF2 are single points on the r²SCAN+rVV10 structures and lattice, and of those only rev-vdW-DF2 has dispersion. The cell keeps the untreated lattice, so a modified layer can be strained. Energies have no zero-point, thermal or spin–orbit terms, and none is a barrier. Each slab's energy had a search for lower electronic states, spin-polarised ones included. Each gas is the lowest of a few shapes, in each functional's own lowest spin, which needn't be the measured ground state.", "starting_surface": "Al₆₀, over 82.7 Å². The slab was cut from the bulk crystal, with 5 atomic layers. The lowest 2 are held at the bulk's places.", "search": "Basin hopping with short anneals, on the learned potentials PET-MAD-XS and PET-MAD-S (1.6), which have no spin, tried 8,167 structures, with the added atoms on the surface, in its bonds and beneath it. From the lowest, 200 more were tried on another learned potential. The lowest structures at a lower coverage (repeated at other sites) and with other added elements were also tried here, first on a learned potential. The surface's own atoms could move, but none was added or lost. A structure didn't count if a molecule had come off (but for a hydride that hydrogen bonds hold), if two like added atoms had bonded, if one lay among the held atoms, or if it stood over 6 Å above the starting top. DFT calculated 21 of them and relaxed 13, with PET-MAD-S choosing the optimiser's steps. DFT ranked them without spin, apart from the few that had a search for lower states. The lowest in this cell needn't be the real surface's form, nor one that it can reach.", "known_errors": "This kind's check against measurements passed for structures, and missed for energies and levels. In r²SCAN+rVV10, 25 bond lengths of adatoms on metals, Si and Ge were off by a mean 1.3% (0.03 Å), and the commonest site was right in all 30 layers, though for I on Ni(100) the lowest structure was a rebuilt one, and not the measured overlayer. It overbound H, O, Cl and I on metals by a mean 12% of the bond to the free atom (0.41 eV in 14 cases, against a mark of 8%), and by 28% in the four with a halogen. On those 14, rev-vdW-DF2 erred by 12% and RPBE by 5%. They take the lowest calculated coverage, which can be below the measured one. In r²SCAN+rVV10, eight changes of a work function, ionisation energy or electron affinity were off by a mean 38% (0.51 eV, against a mark of 25%), and 11 of 12 measured signs were right. The largest error was 87% (2.6 eV), for O on diamond, where the search found a rebuilt layer that the real surface needn't have. Against nine measured enthalpies of reactions among main-group gases, the bare electronic energies were off by a mean 2% (0.16 eV) in r²SCAN+rVV10, 8% in RPBE, 5% in rev-vdW-DF2 and 2% in HSE06. Against four of tungsten's fluorides, which also lack spin–orbit coupling, r²SCAN+rVV10 overbound by a mean 7% (0.9 eV). Removal energies haven't been checked against measurements, and aren't etch rates. They can jump by several eV between coverages, with how well the hole heals. Of about 1,600 whose remaining atoms another calculation also reached, a fifth were over 10% lower with the rest in its lowest known form. RPBE's removal energies can be far below the others'. In one test each on Si, TiN and HfO₂, relaxing the slabs in RPBE at its own volume raised them by 1, 5 and 19% (up to 0.65 eV), which closed under a fifth of that difference. A second search, twice as hard and from another seed, ended over 0.05 eV a cell above or below the first in 3 of 78 plain overlayers, and in 33 of 76 rebuilt layers. Those 33 differed by a median 3% of the mean reaction energy (0.04 eV), and four by over 10%. On the same structures and one k-point, VASP differed from our DFT code by a mean 0.7% in both 173 reaction energies (0.01 eV) and 100 removal energies (0.03 eV). Lower structures can still have been missed. A rebuilt layer's shift of levels depends on the structure that its search ended in, which all the methods share. In 76 such layers a second search moved it by a mean 22% (0.24 eV) in r²SCAN+rVV10, and by up to 2 eV, with a change of sign. It moved 78 plain overlayers' shifts by a mean 4%, and seven of those by 0.05 to 0.5 eV.", "lowest_structure_in_r²SCAN+rVV10": "Back bonds broken in the cell: 8. Added atoms that lie beneath a neighbour: 0. Atoms other than H, N, O, S and halogens that lie over 1.2 Å from the starting places that they best match: 1 Al (up to 4.6 Å; 1 lifted by over 1.5 Å, and at most 2.1). New bonds among the surface's own atoms: 2 Al–Al.", "reaction_energies_eV (negative is downhill)": [{"reaction": "1/2 H₂(g) → H(surface)", "mean_from_the_starting_surface": {"r²SCAN+rVV10": 0.16, "RPBE": 0.26, "rev-vdW-DF2": 0.15}, "methods_on_its_sign": "they agree", "mean_from_3_to_4_in_the_cell": {"r²SCAN+rVV10": 0.01, "RPBE": -0.09, "rev-vdW-DF2": -0.21}}, {"reaction": "H(g) → H(surface)", "mean_from_the_starting_surface": {"r²SCAN+rVV10": -2.18, "RPBE": -2.02, "rev-vdW-DF2": -2.28}, "methods_on_its_sign": "they agree"}], "taking_off_an_atom": {"about": "The energy to take one atom of the surface into the gas, alone or with ligands from within 5 Å. PET-MAD-S ranked up to 12 unlike atoms that have enough within that reach, mostly with only their own and the nearest others, and DFT relaxed what the easiest of those left behind. That had no further search, so each value is an upper bound on its reaction's energy in this cell. A lone atom was taken from a modified site. Bonds and moves are net changes, since a like atom can drop into the hole. Only these products were tried.", "from_this_surface": [{"leaves_as": "AlH(g)", "its_unpaired_electrons_in_r²SCAN+rVV10": 0, "energy_eV": {"r²SCAN+rVV10": 3.0, "RPBE": 2.43, "rev-vdW-DF2": 2.6}, "methods_on_the_sign": "they agree", "bonds_cut": {"Al–Al": 3, "Al–H": 2}, "net_bonds_gained_by_the_rest": {"Al–H": 3}, "its_ligands": "It had 1 of its 1 ligand already.", "atoms_tried": 11, "largest_move_of_the_rest_Å": 3.12}, {"leaves_as": "AlH₃(g)", "its_unpaired_electrons_in_r²SCAN+rVV10": 0, "energy_eV": {"r²SCAN+rVV10": 1.48, "RPBE": 0.88, "rev-vdW-DF2": 1.25}, "methods_on_the_sign": "they agree", "bonds_cut": {"Al–Al": 3, "Al–H": 2}, "its_ligands": "It had 3 of its 3 ligands already.", "atoms_tried": 7, "largest_move_of_the_rest_Å": 0.14}], "from_the_starting_surface": [{"leaves_as": "Al(g)", "its_unpaired_electrons_in_r²SCAN+rVV10": 1, "energy_eV": {"r²SCAN+rVV10": 4.39, "RPBE": 3.73, "rev-vdW-DF2": 3.83}, "methods_on_the_sign": "they agree", "bonds_cut": {"Al–Al": 9}, "atoms_tried": 1, "largest_move_of_the_rest_Å": 0.04}]}, "the_modified_layer": {"about": "All in r²SCAN+rVV10, as means over each group. For the surface's own atoms, two numbers are the values before and after the modification. Bonds are judged by distance. A back bond joins two of the starting surface's atoms, other than H and terminal groups, and counts as broken once it's 25% longer or another atom has gone into it. ICOHP (more negative for a stronger covalent bond, and not a bond energy) and the bond order ICOBI come from our DFT code's own, still provisional projection, and compare only between bonds of the same elements. Bader's charges are left out where their basins are in doubt. Löwdin's depend on the projection, and show only trends.", "added_atoms": [{"atoms": "3 H, bonded to 2 Al", "height_over_those_Å": 0.82, "Bader_charge_e": -0.88, "Löwdin_charge_e": -0.13, "H–Al": {"length_Å": 1.759, "range_Å": [1.7, 1.8], "ICOHP_eV": -3.01, "ICOBI": 0.41}}, {"atoms": "1 H, bonded to 1 Al", "height_over_those_Å": 1.47, "Bader_charge_e": -0.71, "Löwdin_charge_e": -0.14, "H–Al": {"length_Å": 1.582, "ICOHP_eV": -5.5, "ICOBI": 0.89}}], "lowest_and_highest_added_atom_over_the_starting_top_Å": [0.9, 3.61], "mean_distance_to_the_nearest_like_added_atom_Å": {"H": 3.04}, "the_surface's_atoms": [{"atoms": "4 Al, bonded to 1 H of the added atoms", "rise_Å": 0.04, "Bader_charge_e": [0.01, 0.53], "change_of_Löwdin_charge_e": 0.1, "back_bonds_an_atom": {"before": 9.0, "kept": 8.5, "broken": 0.5, "new": {"Al": 0.5}}, "kept_back_bonds": {"to": "Al", "length_Å": [2.834, 2.856], "ICOHP_eV": [-1.95, -1.81], "ICOBI": [0.303, 0.278]}}, {"atoms": "1 lifted Al, bonded to 3 H of the added atoms", "rise_Å": 2.15, "Bader_charge_e": [0.01, 2.0], "change_of_Löwdin_charge_e": 0.45, "back_bonds_an_atom": {"before": 9.0, "kept": 1.0, "broken": 8.0, "new": {"Al": 2.0}}, "kept_back_bonds": {"to": "Al", "length_Å": [2.82, 2.611], "ICOHP_eV": [-2.22, -3.29], "ICOBI": [0.344, 0.587]}}], "broken_back_bonds_in_the_cell": 8}, "levels_eV": {"work_function_before_and_after": {"r²SCAN+rVV10": [4.19, 4.36], "RPBE": [4.02, 4.23], "rev-vdW-DF2": [4.24, 4.44]}, "its_change": {"r²SCAN+rVV10": 0.18, "RPBE": 0.21, "rev-vdW-DF2": 0.2}}, "other_structures": {"others_that_r²SCAN+rVV10_relaxed_to_within_0.01_to_0.2_eV_a_cell": 8, "some_with_other_sites_or_bonds (which needn't be the next lowest)": [{"r²SCAN+rVV10_energy_above_this_one_eV_a_cell": 0.19, "added_atoms": "4 H bonded to 3 Al, in an fcc hollow. Broken bonds of the surface's own: 0."}, {"r²SCAN+rVV10_energy_above_this_one_eV_a_cell": 0.37, "added_atoms": "2 H bonded to 1 Al; 2 H bonded to 3 Al, in an fcc hollow. Broken bonds of the surface's own: 0."}]}, "structure": {"about": "Relaxed in r²SCAN+rVV10, in Cartesian Å, and without its 36 deepest atoms.", "cell": [[9.77, 0.0, 0.0], [-4.885, 8.461, 0.0], [0.0, 0.0, 29.0]], "added": ["H 4.49 4.84 14.91", "H 6.40 5.71 13.18", "H 4.18 6.94 13.18", "H -0.24 2.80 12.20"], "others": ["Al 4.75 5.36 13.44", "Al -3.17 5.61 11.40", "Al 4.03 7.09 11.39", "Al -0.76 4.23 11.28", "Al 6.51 0.02 11.26", "Al -0.78 1.40 11.25", "Al -0.81 7.07 11.24", "Al 4.07 1.39 11.23", "Al 4.04 4.16 11.23", "Al 1.61 5.68 11.22", "Al 6.52 2.80 11.21", "Al 1.64 0.00 11.20", "Al -1.60 2.81 8.97", "Al 0.83 4.21 8.97", "Al 5.70 4.25 8.96", "Al 3.27 5.64 8.95", "Al 0.82 1.42 8.95", "Al 3.23 2.82 8.95", "Al 5.69 7.04 8.94", "Al 5.69 1.39 8.92", "Al 0.81 7.05 8.92", "Al -1.64 5.65 8.91", "Al -1.63 8.46 8.91", "Al 3.26 8.44 8.90"]}, "run_times": ["r²SCAN+rVV10 relaxation of the starting surface in our DFT code, with other functionals' single points (60 atoms): 284 s on 16 vCPUs (AMD EPYC).", "r²SCAN+rVV10 relaxations of a gas in our DFT code, with other functionals' single points, 5 runs (1 to 4 atoms): 29 to 1,196 s each on 8 vCPUs (AMD EPYC, AMD EPYC 9755).", "relaxations with the treatment undone, on the learned potential PET-MAD-S (1.6): 20 s on 32 vCPUs (Intel Xeon 6975P-C).", "r²SCAN+rVV10 relaxations of the surfaces that products leave behind, in our DFT code, with other functionals' single points, 3 runs (59 to 62 atoms): 225 to 548 s each on 32 vCPUs (AMD EPYC, AMD EPYC 9755, Intel Xeon).", "basin hopping on the learned potentials PET-MAD-XS and PET-MAD-S (1.6), 2 runs (64 atoms): 756 to 827 s each on 16 vCPUs (AMD EPYC, Intel Xeon).", "random changes to structures, with no calculation: 5 s on 4 vCPUs (AMD EPYC).", "relaxations with a learned potential, and not DFT, 3 runs (64 atoms): 1 to 16 s each on one shared H100.", "r²SCAN+rVV10 relaxations of a coverage's candidates in our DFT code, with other functionals' single points, 2 runs (64 atoms): 321 to 770 s each on 32 vCPUs (AMD EPYC, Intel Xeon 6975P-C)."]}